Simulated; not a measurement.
{"formula": "SrAcScO4", "space_group": "I4mm", "property": "band gap", "method": {"name": "HSE06, without phonons or spin–orbit coupling, but for the values that name the coupling", "program": "dft", "known_error": "In our tests on crystals other than halides to which it gave 4 to 6 eV, HSE06 missed 14 measured band gaps by 0.4 eV on average, nearly always too narrow, and 28 edges of absorption by as much, either way."}, "notes": ["HSE06's band edges were sought on its k-mesh, at points where the ground state's bands lie at or near their edges, and where its own levels pointed to a narrower gap. So a place that symmetry doesn't fix is usually taken from those bands, and is only rough.", "The change that spin–orbit coupling makes to the gap is from HSE06 made self-consistent with it.", "Coordinates of k are in the reciprocal axes of the conventional cell."], "structure": {"cell": {"a": 4.051, "c": 12.913}, "sites": [["Sr", "2a", 0, 0, 0], ["Sc", "2a", 0, 0, 0.3649], ["Ac", "2a", 0, 0, 0.7153], ["O", "2a", 0, 0, 0.1873], ["O", "2a", 0, 0, 0.5267], ["O", "4b", 0, 0.5, 0.3518]], "relaxed_in": "r²SCAN", "starting_structure": "a calculated one from the Alexandria database"}, "values": {"band_gap_eV": 4.9, "gap_type": "indirect", "valence_top_at": "near k = (0.2, 0, 0)", "conduction_bottom_at": "zone-boundary point k = (0, 0, 1)", "least_direct_gap_eV": 4.94, "least_direct_gap_at": "zone-boundary point k = (0, 0, 1)", "band_gap_with_spin_orbit_eV": 4.83, "gap_type_with_spin_orbit": "indirect, but nearly direct", "least_direct_gap_with_spin_orbit_eV": 4.85}, "ground_state": {"method": "r²SCAN", "program": "dft", "energy_above_hull_meV_per_atom": 32, "band_gap_eV": 3.93, "band_gap_with_spin_orbit_eV": 3.88, "magnetic_order": "none"}, "run_times": {"this_property": ["HSE06 single point with band energies, 2 runs (7 atoms): 13 s (32 k-points, bands at 1 k-point) and 21 s (75 k-points, bands at 6 k-points) on 16 vCPUs (Intel Xeon).", "HSE06+SOC single point with band energies (7 atoms, 32 k-points, bands at 1 k-point): 2.9 min on 16 vCPUs (Intel Xeon).", "Together these used 56 vCPU-minutes."]}}